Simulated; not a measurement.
{"formula": "GaC3NH12", "space_group": "R3m", "property": "effective masses", "method": {"name": "r²SCAN+rVV10 without spin–orbit coupling or phonons, as the bare bands' conductivity masses, averaged over each edge's carriers at 300 K", "program": "The DFT code and BoltzTraP2 26.3.1"}, "notes": ["A carrier's mass is the harmonic mean over directions.", "The distance to the next band is the least at one k-point, among the states within 0.1 eV of the edge.", "Coordinates of k are in the reciprocal axes of the conventional cell.", "The remaining notes are on the crystal's structure and ground state.", "In a crystal of molecules, the gap in r²SCAN+rVV10 was typically 35 to 45% narrower than by G₀W₀ in our tests."], "caution": "Some of these results are doubtful; see the notes after them.", "structure": {"cell": {"a": 9.101, "c": 6.494}, "sites": [["N", "3a", 0, 0, 0.0033], ["H", "9b", 0.0889, 0.9111, 0.248], ["H", "9b", 0.2361, 0.7639, 0.3049], ["H", "18c", 0.023, 0.2417, 0.0237], ["Ga", "3a", 0, 0, 0.6852], ["C", "9b", 0.0882, 0.9118, 0.0794]], "relaxed_in": "r²SCAN+rVV10", "starting_structure": "a measured one from the Crystallography Open Database"}, "values": {"electron_mass_mₑ": 2.3, "electron_masses_by_direction_mₑ": {"in the ab plane": 20, "along c": 0.82}, "electron_density_of_states_mass_mₑ": 9.5, "effective_density_of_conduction_states_at_300_K_per_cm3": 7.3e+20, "conduction_bottom_at": "zone-boundary point k = (0.5, 0, 0.5)", "distance_to_the_next_conduction_band_eV": 1.22, "hole_mass_mₑ": 3.1, "hole_masses_by_direction_mₑ": {"in the ab plane": 3.0, "along c": 3.3}, "hole_density_of_states_mass_mₑ": 7.9, "effective_density_of_valence_states_at_300_K_per_cm3": 5.6e+20, "valence_top_at": "zone-boundary point k = (0.5, 0.5, 0)", "distance_to_the_next_valence_band_eV": 0.0}, "ground_state": {"method": "r²SCAN+rVV10", "program": "dft", "energy_above_hull_meV_per_atom": 195, "magnetic_order": "none"}, "notes_on_the_results": {"notes": ["The remaining notes are on the crystal's structure and ground state.", "Its volume ends 7% smaller than in the measured structure from which it began. The calculation leaves out thermal and zero-point expansion."], "on_the_method": {"known_error": "We have no test on crystals of molecules or on bands as narrow as its holes', whose masses depend strongly on the functional, and whose real carriers often hop as small polarons."}}, "run_times": {"this_property": ["r²SCAN+rVV10 single point with band energies, 5 runs (17 atoms, 4×4×4 k-mesh): from 5 s (bands at 52 k-points) to 9 s (bands at 261 k-points) on 16 vCPUs (AMD EPYC), summing to 35 s.", "BoltzTraP2, band interpolation and Boltzmann transport (17 atoms, 4 bands, 554 irreducible k-points): 9 s on 4 vCPUs (AMD EPYC).", "Together these used 9.9 vCPU-minutes."]}}